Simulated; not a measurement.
{"formula": "Y2Co5Ni12", "space_group": "R-3m", "property": "orbital make-up of the electronic states", "method": {"name": "r²SCAN, with Löwdin's projections of the states", "program": "our DFT code", "known_error": "In our tests on 61 crystals, our DFT code and VASP agreed within 0.05 eV on a centre and 1 point on a share nine times in ten, but another choice of orbitals often changes a share by 10 to 60% of itself, and typically moves a centre by 0.1 eV, or by 0.3 for an early metal's d and 0.7 for a metal's p."}, "notes": ["Our DFT code projects the states on free atoms' orbitals, made orthogonal by Löwdin's method, and our own script averages over energy, so counts and shares are approximate.", "A shell's centre is the mean energy of the middle 80% of its filled states, over all its element's atoms, and its marks are the means around their 10% and 90% points. Its count includes its share of the bonds, so a formally empty shell has one too.", "Energies are from the Fermi level, and states are counted down to −12 eV, or −17 for Y 4d. A shell may have gaps between its marks, so its centre is a mean and needn't be a level. Weight in a distant band can pull a mark far out, and the centre too.", "Densities of states are of both spins, and are converged to about 5%, except beside narrow peaks and in dips. Those at the Fermi level are averaged over about 0.1 eV, so beside a steep edge they take in its tail.", "The rest of the states lies in shells that aren't named, such as most elements' outer s, or in no orbital, as between the atoms. Most metals' empty p shells aren't projected on, so their neighbours' counts and shares take in part of that weight.", "The d shell of Y is wide enough to take in part of the neighbours' states, so its weight in the filled states and at the Fermi level can be too high.", "The remaining notes are on the crystal's structure and ground state.", "r²SCAN puts the magnetic metals Cr, Fe and Co too low in energy beside many of their compounds, so one that has been made can seem unstable, most of all where that element is among its competing phases.", "r²SCAN can give a metal moments that are too large, or that the real one lacks, and can choose the wrong order."], "values": {"filled_shells": {"Y 4d": {"electrons_per_atom": 2.3, "centre_eV": -2.88, "lower_mark_eV": -5.4, "upper_mark_eV": -0.8}, "Co 3d": {"electrons_per_atom": 7.7, "centre_eV": -3.05, "lower_mark_eV": -5.0, "upper_mark_eV": -0.9}, "Ni 3d": {"electrons_per_atom": 8.8, "centre_eV": -2.25, "lower_mark_eV": -4.0, "upper_mark_eV": -0.8}}, "states_at_the_fermi_level_per_eV_per_atom": 0.85, "mean_states_per_eV_per_atom_in_ranges_from_the_fermi_level": {"−1.5 to 0 eV": 1.45, "−0.3 to 0 eV": 0.82, "0 to 0.3 eV": 0.86, "0 to 1.5 eV": 0.82}, "shares_at_the_fermi_level_percent": {"Ni 3d": 60, "Co 3d": 25, "Y 4d": 4, "the rest": 11}, "states_at_the_fermi_level_per_eV_per_atom_of_its_element": {"Y 4d": 0.31, "Co 3d": 0.82, "Ni 3d": 0.81}}, "structure": {"cell": {"a": 8.249, "c": 11.982}, "sites": [["Y", "6c", 0, 0, 0.3463], ["Co", "6c", 0, 0, 0.098], ["Co", "9d", 0.5, 0, 0.5], ["Ni", "18f", 0.2927, 0, 0], ["Ni", "18h", 0.164, 0.836, 0.18]], "relaxed_in": "r²SCAN", "starting_structure": "a calculated one from the Alexandria database"}, "ground_state": {"method": "r²SCAN", "program": "our DFT code", "energy_above_hull_meV_per_atom": 37, "magnetic_order": "ferromagnetic"}, "notes_on_the_results": {"notes": ["Within 1.5 eV of the Fermi level the density of states, per eV and atom and averaged over about 0.1 eV, is highest (2.43) at the lower end of that range. Within 1.5 eV of the Fermi level it is lowest (0.46) at the upper end of that range."]}, "run_times": {"this_property": ["Our DFT code, r²SCAN single point with density of states (19 atoms, 6×6×6 k-mesh, 11×11×11 k-mesh for the density of states, spin-polarised): 2.8 min on 16 vCPUs (Intel Xeon)."]}}